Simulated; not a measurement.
{"guest": "P", "face": "MnP-type RhSi(011)", "about": "P in place of Rh, from the face inwards. That bears on whether it gathers at the face of a growing film of RhSi, or is buried in it. The face was cut from the crystal with a = 5.57, b = 3.11, c = 6.39 Å, with Si outermost.", "method": "Plane-wave PAW DFT in VASP 6.6.1, with its usual datasets at 450 eV. rev-vdW-DF2 made the structures, from the proposals of the learned potential PET-MAD. RPBE, BEEF-vdW and r²SCAN+rVV10 are single points on those, with all lengths scaled to each one's own lattice. The face is an ideal one, in a small cell with no other defect, and energies are electronic unless they say otherwise. The slab is Rh32Si32, 9.8 Å thick with its lowest 20 atoms held, in a cell of 0.79 nm² by 23.6 Å. Its k-mesh is 3×3 for structures and 4×4 shifted for energies, which are extrapolated from a Gaussian smearing of 0.2 eV, and have a dipole correction. The slab's runs have no spin, and each state was tested for a magnet from one start in rev-vdW-DF2. Against rev-vdW-DF2's, lengths are +0.8% in RPBE, +0.5% in BEEF-vdW, -0.5% in r²SCAN+rVV10. The guest is counted from PH3 less 3/2 H2, in the gas, and the atom that it replaces from solid Rh, which needn't be in equilibrium with this compound.", "search": "One Rh atom was replaced in each of 3 of its planes. At each site, PET-MAD relaxed 32 starts up to 1.5 Å off the site, and DFT the lowest one or two that stayed within 2.4 Å of it and left the other atoms on theirs. Any structure in which whole planes of the film had slid was set aside, even if lower, since these values are for the unfaulted film. The guest may be lower between the atoms, on top of the face, or where a neighbour has filled the site, none of which is sought here, and nor is any barrier.", "known_errors": ["Our check against measurements, mostly quoted ones, had only lone atoms in pure metals, with no halogen and only two on a lattice site. It added the interstitials' zero-point energies. For the deepest H's energy against the enthalpy of solution in the bulk, in 14 cases (H), rev-vdW-DF2 was off by a mean 0.11 eV (24% of their mean size), and by 21% in the changes between them, which met our mark. The first figure is 42% in RPBE, 52% in BEEF-vdW and 23% in r²SCAN+rVV10. For the face's state against the deepest, beside the enthalpy of segregation, in 15 cases (C, S, Si and H), rev-vdW-DF2 was off by a mean 0.29 eV (23% of their mean size), and by 56% in the changes between them, which missed our mark. The first figure is 25% in RPBE, 25% in BEEF-vdW and 30% in r²SCAN+rVV10. Those on a lattice site were off by 0.70 eV (50%) and 0.75 eV (79%), against measurements that we had marked beforehand as weak.", "In random samples, the differences between a case's states and tops moved by a mean 0.01 eV (1% of their mean size) and at most 0.10 eV, in 174 cases, with two more k-points each way in rev-vdW-DF2. Lone atoms' formation energies then moved by a mean 0.01 eV (1% of their mean size) and at most 0.14 eV, in 171 cases. The Bader charges' grid wasn't tested.", "Our DFT code, a second code with its own datasets, differed on the energies between states and tops by a mean 0.02 eV (1% of their mean size) and at most 0.14 eV, in 122 cases, and in r²SCAN+rVV10 by a mean 0.02 eV (1% of their mean size) and at most 0.15 eV, in 122 cases. It didn't repeat the formation energies.", "On lattice sites, a larger slab moved those differences in rev-vdW-DF2 by a mean 0.11 eV (13% of their mean size) and at most 0.53 eV, in 18 cases, and the formation energies by a mean 0.09 eV (5% of their mean size) and at most 0.59 eV, in 20 cases.", "Between the atoms, a larger slab moved those differences in rev-vdW-DF2 by a mean 0.08 eV (4% of their mean size) and at most 0.37 eV, in 9 cases, and the formation energies by a mean 0.05 eV (4% of their mean size) and at most 0.20 eV, in 9 cases.", "With three times the starts, on the same potential, 1 of 119 states and 1 of 15 tops were new or over 0.05 eV lower."], "sites": [{"site_under_the_outermost_atoms_Å": 0.5, "the_guest_lies": "beside or over the vacancy, rather than in it", "formation_energy_eV": {"rev-vdW-DF2": 1.19, "RPBE": 1.73, "BEEF-vdW": 1.47, "r²SCAN+rVV10": 1.53, "range": "0.54 eV, 36% of their mean size", "signs": "agree"}, "energy_over_that_at_3.3_Å_eV": {"rev-vdW-DF2": -1.19, "RPBE": -1.21, "BEEF-vdW": -1.29, "r²SCAN+rVV10": -1.41, "range": "0.22 eV, 17% of their mean size", "signs": "agree"}, "in_rev-vdW-DF2": {"move_off_the_site_Å": 1.41, "height_over_the_clean_face's_outermost_atoms_Å": 0.57, "nearest_neighbours_Å": {"Si": [2.3, 2.33, 2.65], "Rh": [2.36]}, "bader_charge_e": -0.79, "largest_move_of_a_film_atom_Å": 1.08, "it_and_its_neighbours_Å": "P 0.00 0.00 0.57; Si 0.11 -2.21 -0.04; Si -2.15 -0.36 -0.26; Rh 1.29 1.63 -0.55; Si 1.67 -0.59 -1.40"}}, {"site_under_the_outermost_atoms_Å": 0.8, "the_guest_lies": "beside or over the vacancy, rather than in it", "formation_energy_eV": {"rev-vdW-DF2": 1.39, "RPBE": 1.94, "BEEF-vdW": 1.69, "r²SCAN+rVV10": 1.74, "range": "0.55 eV, 33% of their mean size", "signs": "agree"}, "energy_over_that_at_3.3_Å_eV": {"rev-vdW-DF2": -0.99, "RPBE": -1.0, "BEEF-vdW": -1.08, "r²SCAN+rVV10": -1.2, "range": "0.21 eV, 20% of their mean size", "signs": "agree"}, "in_rev-vdW-DF2": {"move_off_the_site_Å": 1.73, "height_over_the_clean_face's_outermost_atoms_Å": 0.71, "nearest_neighbours_Å": {"Si": [2.28, 2.33, 2.63], "Rh": [2.36]}, "bader_charge_e": -0.8, "largest_move_of_a_film_atom_Å": 1.01, "it_and_its_neighbours_Å": "P 0.00 0.00 0.71; Si -2.17 -0.38 0.14; Si 0.15 -2.14 -0.21; Rh 1.34 1.64 -0.32; Si -0.82 1.28 -1.43"}}, {"site_under_the_outermost_atoms_Å": 3.3, "the_guest_lies": "in the site", "formation_energy_eV": {"rev-vdW-DF2": 2.38, "RPBE": 2.94, "BEEF-vdW": 2.76, "r²SCAN+rVV10": 2.94, "range": "0.56 eV, 20% of their mean size", "signs": "agree"}, "in_rev-vdW-DF2": {"move_off_the_site_Å": 0.46, "height_over_the_clean_face's_outermost_atoms_Å": -3.12, "nearest_neighbours_Å": {"Si": [2.37, 2.52, 2.64, 2.73, 2.73, 2.78], "Rh": [2.44, 2.54, 2.65]}, "bader_charge_e": -0.47, "largest_move_of_a_film_atom_Å": 0.53, "it_and_its_neighbours_Å": "P 0.00 0.00 -3.12; Si -2.03 -0.30 -4.31; Rh -0.85 -2.27 -3.34; Si -0.61 -1.31 -1.06; Rh -0.57 1.07 -0.89; Si 1.45 0.78 -5.18; Rh -1.78 1.95 -3.33; Si 0.50 2.60 -2.46; Si 1.39 -2.06 -4.24; Si 2.69 -0.15 -2.44"}}], "doubts": ["Some of these results are doubtful; see the notes after them."], "notes_on_the_results": {"doubts": ["The state at 0.8 Å isn't the lowest that was found. A structure with the guest over 2.4 Å from the site lies 0.17 eV lower, in rev-vdW-DF2 on the structures' mesh, and such structures weren't sought for themselves.", "The state at 3.3 Å has a whole plane of the film shifted sideways by 0.4 Å, so its energy may depend on the slab's size."]}, "run_times": ["rev-vdW-DF2 single points on a crystal at several volumes in VASP, 2 runs (1 to 8 atoms): 361 to 872 s each on 16 vCPUs (AMD EPYC).", "RPBE single points on a crystal at several volumes in VASP, 2 runs (1 to 8 atoms): 28 to 295 s each on 16 vCPUs (AMD EPYC, Intel Xeon).", "BEEF-vdW single points on a crystal at several volumes in VASP, 2 runs (1 to 8 atoms): 242 to 846 s each on 16 vCPUs (AMD EPYC, Intel Xeon).", "r²SCAN+rVV10 single points on a crystal at several volumes in VASP, 2 runs (1 to 8 atoms): 82 to 819 s each on 16 vCPUs (AMD EPYC).", "a search with the learned potential PET-MAD, 4 runs (64 atoms): 43 to 110 s each on 16 vCPUs (AMD EPYC).", "rev-vdW-DF2 relaxation of a slab in VASP, with the learned potential PET-MAD choosing the steps, 9 runs (64 atoms): 594 to 2,634 s each on 16 vCPUs (AMD EPYC, Intel Xeon).", "rev-vdW-DF2 single point on a slab in VASP, with Bader's charges by critic2, 5 runs (64 atoms): 542 to 760 s each on 16 vCPUs (AMD EPYC).", "RPBE, BEEF-vdW and r²SCAN+rVV10 single points on a slab in VASP, 4 runs (64 atoms): 2,163 to 4,600 s each on 16 vCPUs (AMD EPYC, Intel Xeon).", "rev-vdW-DF2 test for spin in VASP, 4 runs (64 atoms): 1,547 to 8,833 s each on 16 vCPUs (AMD EPYC).", "rev-vdW-DF2 relaxation of a molecule, and its single points in four functionals, in VASP, 2 runs (2 to 4 atoms): 132 to 197 s each on 16 vCPUs (AMD EPYC)."]}